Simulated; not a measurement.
{"material": "amorphous SiO₂/largely crystalline HfO₂ with an oxide layer of 75% Al and 25% Sn", "family": "dipole layers between amorphous silica and largely crystalline hafnia", "design": {"dopant": "Sn", "codopant": "Al", "share": 75}, "added_cations_1e14_per_cm2": {"Al": 5.44, "Sn": 1.81}, "method": "Learned potentials made this structure. NEP89 quenched the two films, and PET-MAD relaxed them, and then, with every mass set to 25 u, melted the middle of the stack at 5000 K, held it at 3200 K for 4.5 ps, cooled it to 1400 K in 9 ps and then to 100 K, and relaxed it. r²SCAN at 500 eV (PAW, Γ point, dipole correction) then relaxed it for up to 12 steps, towards 0.12 eV/Å. Atoms tagged 0 stayed where the potentials put them, and those tagged 2 moved as one body. The undoped stacks' and crystalline oxides' values were calculated beforehand in the DFT code, with the same PAW files. A threshold shift is the vacuum step of a blank, which is the same stack with a layer of HfO₂, less this stack's.", "check_against_measurements": "This method missed its check: for six elements, differences between mean shifts were 0.32 V off, where 0.25 was allowed and predicting no change gives 0.44. That supports a large change's direction, and not its size. The other quantities are unchecked. Measured with Al alone, in other stacks: +40 mV for each 10¹⁴/cm² (Suarez-Segovia et al., IEEE Electron Device Letters), and +0.12 V for 0.56 nm of its oxide (Zheng et al., IEEE Transactions on Electron Devices, 2022). No measured shift was compared for Sn.", "limits": "There is no silicon channel, gate metal or fixed charge, and the layer was put at the interface by hand. The potentials have no explicit long-range electrostatics. PET-MAD's energies favour large dipoles more than r²SCAN's do, so it probably exaggerates differences between layers. The slab's free faces can set its gap. The melt's height is fixed by an assumed volume for each oxide, which the added thickness mostly repeats.", "note": "This is one small glass. Its step scatters from glass to glass by 0.6 to 1.2 V, depending on the layer, so only the mean of many is a prediction. A state's shares are as the DFT code divides it among the atoms, and another division would give other shares.", "zero_of_the_shifts": "The blank only adds HfO₂ to HfO₂, which should shift nothing, yet its vacuum step lies 0.26 ± 0.05 V from that of the stack with no layer, for an unknown cause. So the zero of these shifts is unsure by about that much, and those from the blank were mostly more negative than the measured ones. This layer's mean shift is negative from the blank and positive from the stack with no layer, so the calculation doesn't show which way it moves a threshold.", "threshold_shift_of_all_cells_V": {"mean": -0.05, "standard_error": 0.076, "cells": 117, "mean_from_the_stack_with_no_layer": 0.253}, "r2SCAN": {"vacuum_step_hafnia_less_silica_eV": -1.603, "slab_gap_eV": 2.889, "highest_filled_state_shares": {"O": 0.94, "Si": 0.0, "Hf": 0.05, "Al": 0.0, "Sn": 0.0}, "lowest_empty_state_shares": {"O": 0.53, "Si": 0.0, "Hf": 0.06, "Al": 0.03, "Sn": 0.38}, "threshold_shift_V": 0.01, "largest_force_left_eV_per_angstrom": 0.082, "dopants": {"Al": {"effective_coordination_number": 4.09, "oxygen_bond_angstrom": 1.802, "share_of_its_oxygens_on_Si": 0.16, "share_of_its_oxygens_on_Hf": 0.74}, "Sn": {"effective_coordination_number": 5.36, "oxygen_bond_angstrom": 2.048, "share_of_its_oxygens_on_Si": 0.0, "share_of_its_oxygens_on_Hf": 0.91}}, "Si_O_Si_bridges": 46, "oxygens_on_one_Si": 4, "O_O_bonds": 0}, "structure_from_the_learned_potentials": {"cell_angstrom": [10.5, 10.5, 29.0], "elements": "O O O Si O Si O Si O O O Si Si O Si O Si O O Si O O O Si Si O O O Si Si O Si O Si O Si O Si O Si O O Si O Si O O O O Si O O O O O O O O O O Si O Si O Si O O O O O Si O O O O O Hf O Hf Hf Hf Hf O O O O Hf O O Hf O O Hf O O Hf O O Hf O O O Hf O O O O Hf O Hf Hf O O O Hf O Hf O Hf O Hf O O Hf O O O O O O O O O O Hf Hf O Hf O Hf O O Hf O Al Al O O O Sn O O Sn O O O O Al O O Al Al Al O O", "tags": "000101100101110000010110110111000110101010011011010010101100001101010001111121112211212122222212221121112121221222111212111222212112112122122112111111111111111111111", "positions_angstrom": [[5.747, 2.725, 7.768], [1.735, 3.892, 5.8], [0.318, 4.396, 7.946], [6.326, 3.023, 9.226], [6.294, 5.914, 7.628], [4.94, 3.776, 11.662], [1.534, 4.202, 10.462], [0.259, 4.372, 6.319], [9.318, 0.576, 5.538], [7.908, 6.027, 12.25], [5.131, 6.697, 5.533], [9.759, 9.812, 10.936], [0.493, 5.016, 9.472], [0.81, 2.282, 12.064], [8.843, 1.992, 6.198], [10.344, 5.91, 5.916], [7.461, 5.685, 8.73], [9.013, 8.357, 6.178], [1.593, 8.544, 7.902], [6.663, 9.213, 11.162], [6.5, 4.325, 5.578], [5.7, 9.122, 9.846], [10.166, 10.378, 12.412], [5.953, 2.95, 6.179], [1.508, 8.06, 9.445], [6.167, 7.928, 12.039], [3.918, 0.04, 8.765], [9.581, 4.956, 10.334], [9.36, 5.417, 11.908], [4.258, 8.962, 9.12], [9.634, 3.344, 5.708], [9.035, 6.769, 6.38], [1.346, 0.962, 8.57], [1.806, 3.546, 11.917], [6.003, 2.738, 12.351], [6.416, 5.857, 5.999], [0.4, 8.848, 10.322], [2.049, 9.017, 6.419], [6.942, 1.796, 10.08], [10.226, 0.905, 8.601], [6.865, 6.451, 10.009], [4.352, 7.884, 7.871], [3.193, 3.701, 6.528], [1.128, 6.495, 9.355], [6.504, 6.407, 11.592], [0.735, 9.336, 5.562], [3.016, 8.374, 10.031], [5.337, 5.333, 11.986], [9.304, 1.963, 7.767], [7.018, 1.622, 11.706], [8.743, 6.346, 7.953], [9.842, 10.011, 7.874], [1.65, 4.51, 13.304], [4.4, 3.028, 5.615], [8.277, 9.126, 10.853], [3.531, 5.275, 7.009], [5.071, 3.626, 10.056], [3.427, 3.31, 12.075], [7.236, 1.981, 5.863], [2.794, 10.474, 6.527], [9.833, 9.723, 6.274], [7.792, 6.409, 5.425], [10.034, 1.49, 12.768], [8.503, 1.862, 12.3], [3.943, 6.858, 6.635], [9.725, 0.729, 10.106], [7.516, 4.09, 9.048], [0.066, 6.499, 12.06], [2.828, 7.73, 5.822], [3.059, 2.506, 7.65], [2.815, 0.906, 7.88], [6.472, 0.11, 11.982], [10.167, 10.081, 16.221], [2.459, 0.143, 16.523], [5.056, 0.322, 15.991], [9.624, 4.408, 16.306], [0.511, 5.589, 23.145], [7.11, 4.867, 15.167], [3.618, 6.772, 15.87], [0.491, 6.842, 19.421], [2.262, 8.253, 22.04], [7.51, 5.59, 23.145], [8.881, 0.288, 19.153], [9.281, 7.875, 19.932], [7.512, 6.842, 21.561], [10.082, 7.432, 17.609], [9.26, 8.253, 22.043], [3.563, 2.446, 17.734], [7.509, 4.118, 21.757], [5.758, 3.002, 22.047], [0.51, 9.368, 21.758], [9.259, 4.442, 23.572], [7.512, 0.337, 23.151], [7.508, 1.591, 21.569], [5.072, 7.968, 15.323], [0.511, 0.336, 23.151], [5.765, 9.69, 23.573], [2.26, 4.44, 23.575], [9.126, 9.296, 17.723], [4.121, 5.011, 14.751], [7.513, 9.371, 21.754], [5.736, 8.096, 20.009], [7.379, 6.782, 19.444], [0.373, 4.99, 18.419], [5.755, 1.634, 23.524], [7.9, 2.67, 17.665], [2.259, 6.882, 23.513], [0.456, 6.105, 16.38], [5.76, 6.885, 23.515], [4.009, 5.589, 23.143], [7.538, 1.767, 19.497], [4.007, 4.116, 21.755], [9.258, 9.688, 23.575], [9.262, 1.632, 23.524], [2.141, 3.91, 18.28], [5.786, 5.582, 19.58], [5.827, 9.03, 16.754], [2.258, 1.63, 23.526], [0.466, 1.157, 19.475], [5.758, 4.444, 23.569], [4.164, 1.568, 19.438], [5.771, 2.736, 20.008], [5.908, 0.778, 18.474], [2.258, 2.999, 22.05], [0.51, 6.841, 21.56], [4.011, 6.842, 21.56], [2.263, 9.687, 23.57], [2.558, 2.292, 15.094], [9.263, 6.883, 23.517], [2.674, 0.228, 19.395], [2.169, 7.971, 19.833], [0.51, 1.589, 21.568], [2.156, 2.666, 19.92], [0.499, 9.791, 18.633], [9.258, 3.001, 22.049], [4.29, 6.723, 19.366], [4.007, 1.59, 21.568], [5.763, 8.253, 22.041], [9.378, 2.768, 19.804], [4.013, 0.337, 23.151], [4.015, 9.369, 21.757], [4.244, 8.433, 17.879], [0.735, 1.148, 15.945], [0.51, 4.116, 21.758], [3.737, 1.509, 16.163], [2.661, 4.026, 14.759], [2.067, 7.32, 17.237], [4.763, 5.698, 17.111], [7.565, 10.278, 16.514], [6.63, 1.524, 16.585], [9.44, 4.337, 13.135], [0.574, 2.213, 17.713], [2.362, 9.225, 18.084], [2.728, 5.396, 19.355], [8.395, 5.265, 18.844], [2.001, 4.657, 16.316], [9.88, 6.306, 14.711], [8.766, 4.85, 14.757], [5.325, 2.842, 15.922], [7.35, 8.074, 17.765], [5.548, 4.63, 15.809], [0.767, 6.139, 13.56], [9.241, 3.98, 18.039], [1.867, 6.774, 14.734], [10.224, 1.719, 14.349]]}, "structure_after_r2SCAN": {"cell_angstrom": [10.5, 10.5, 29.0], "elements": "O O O Si O Si O Si O O O Si Si O Si O Si O O Si O O O Si Si O O O Si Si O Si O Si O Si O Si O Si O O Si O Si O O O O Si O O O O O O O O O O Si O Si O Si O O O O O Si O O O O O Hf O Hf Hf Hf Hf O O O O Hf O O Hf O O Hf O O Hf O O Hf O O O Hf O O O O Hf O Hf Hf O O O Hf O Hf O Hf O Hf O O Hf O O O O O O O O O O Hf Hf O Hf O Hf O O Hf O Al Al O O O Sn O O Sn O O O O Al O O Al Al Al O O", "tags": "000101100101110000010110110111000110101010011011010010101100001101010001111121112211212122222212221121112121221222111212111222212112112122122112111111111111111111111", "positions_angstrom": [[5.747, 2.725, 7.768], [1.735, 3.892, 5.8], [0.318, 4.396, 7.946], [6.357, 2.995, 9.22], [6.294, 5.914, 7.628], [5.018, 3.746, 11.656], [1.595, 4.148, 10.432], [0.259, 4.372, 6.319], [9.318, 0.576, 5.538], [8.008, 6.012, 12.235], [5.131, 6.697, 5.533], [9.777, 9.775, 10.911], [0.543, 4.987, 9.467], [0.888, 2.186, 11.996], [8.843, 1.992, 6.198], [10.344, 5.91, 5.916], [7.461, 5.685, 8.73], [9.013, 8.357, 6.178], [1.593, 8.544, 7.902], [6.688, 9.194, 11.157], [6.5, 4.325, 5.578], [5.693, 9.114, 9.868], [10.214, 10.309, 12.387], [5.953, 2.95, 6.179], [1.53, 8.033, 9.434], [6.237, 7.906, 12.054], [3.918, 0.04, 8.765], [9.642, 4.929, 10.331], [9.457, 5.384, 11.909], [4.261, 8.962, 9.12], [9.634, 3.344, 5.708], [9.035, 6.769, 6.38], [1.346, 0.962, 8.57], [1.883, 3.451, 11.864], [6.088, 2.72, 12.343], [6.416, 5.857, 5.999], [0.398, 8.799, 10.293], [2.049, 9.017, 6.419], [7.014, 1.786, 10.077], [10.226, 0.905, 8.601], [6.911, 6.466, 10.011], [4.352, 7.884, 7.871], [3.193, 3.701, 6.528], [1.195, 6.458, 9.346], [6.592, 6.391, 11.597], [0.735, 9.336, 5.562], [3.024, 8.367, 10.033], [5.427, 5.302, 11.955], [9.304, 1.963, 7.767], [7.096, 1.596, 11.704], [8.743, 6.346, 7.953], [9.842, 10.011, 7.874], [1.771, 4.376, 13.273], [4.4, 3.028, 5.615], [8.292, 9.103, 10.819], [3.531, 5.275, 7.009], [5.107, 3.581, 10.055], [3.51, 3.234, 12.041], [7.236, 1.981, 5.863], [2.794, 10.474, 6.527], [9.833, 9.723, 6.274], [7.792, 6.409, 5.425], [10.127, 1.416, 12.762], [8.57, 1.796, 12.352], [3.943, 6.858, 6.635], [9.737, 0.706, 10.105], [7.516, 4.09, 9.048], [0.189, 6.439, 12.054], [2.828, 7.73, 5.822], [3.059, 2.506, 7.65], [2.815, 0.906, 7.88], [6.518, 0.093, 11.98], [10.586, 9.906, 16.114], [2.842, -0.036, 16.404], [5.446, 0.098, 15.906], [9.973, 4.243, 16.244], [0.96, 5.423, 23.025], [7.401, 4.745, 15.175], [3.95, 6.547, 15.704], [0.944, 6.641, 19.323], [2.711, 8.087, 21.92], [7.959, 5.424, 23.025], [9.331, 0.121, 19.054], [9.736, 7.723, 19.823], [7.961, 6.676, 21.441], [10.532, 7.271, 17.532], [9.71, 8.087, 21.923], [3.995, 2.265, 17.592], [7.958, 3.952, 21.637], [6.207, 2.836, 21.927], [0.959, 9.202, 21.637], [9.708, 4.276, 23.452], [7.961, 0.171, 23.031], [7.958, 1.425, 21.449], [5.464, 7.71, 15.246], [0.96, 0.17, 23.031], [6.214, 9.524, 23.452], [2.71, 4.274, 23.455], [9.556, 9.131, 17.625], [4.423, 4.765, 14.578], [7.962, 9.205, 21.634], [6.183, 7.928, 19.892], [7.836, 6.617, 19.326], [0.823, 4.798, 18.304], [6.204, 1.468, 23.404], [8.292, 2.483, 17.547], [2.708, 6.716, 23.393], [0.822, 5.921, 16.3], [6.209, 6.719, 23.395], [4.458, 5.423, 23.023], [7.97, 1.579, 19.377], [4.456, 3.95, 21.635], [9.708, 9.522, 23.455], [9.711, 1.466, 23.404], [2.623, 3.779, 18.147], [6.22, 5.439, 19.354], [6.243, 8.812, 16.641], [2.707, 1.464, 23.406], [0.937, 0.984, 19.353], [6.207, 4.278, 23.449], [4.596, 1.406, 19.312], [6.205, 2.565, 19.887], [6.326, 0.588, 18.377], [2.707, 2.833, 21.93], [0.959, 6.675, 21.44], [4.46, 6.676, 21.44], [2.712, 9.521, 23.45], [2.911, 2.087, 14.953], [9.712, 6.717, 23.397], [3.088, 0.079, 19.27], [2.598, 7.819, 19.715], [0.959, 1.423, 21.448], [2.611, 2.528, 19.786], [0.938, 9.627, 18.514], [9.708, 2.836, 21.929], [4.708, 6.577, 19.259], [4.456, 1.424, 21.448], [6.212, 8.087, 21.921], [9.806, 2.616, 19.662], [4.462, 0.171, 23.03], [4.464, 9.203, 21.637], [4.679, 8.288, 17.805], [1.113, 0.992, 15.826], [0.96, 3.95, 21.638], [4.125, 1.304, 16.02], [2.934, 3.82, 14.602], [2.508, 7.133, 17.122], [4.976, 5.395, 16.973], [7.975, 10.093, 16.411], [7.02, 1.319, 16.481], [9.559, 4.265, 13.085], [1.005, 2.034, 17.591], [2.784, 9.055, 17.953], [3.117, 5.263, 19.281], [8.889, 5.101, 18.802], [2.353, 4.46, 16.174], [10.154, 6.179, 14.702], [9.048, 4.721, 14.764], [5.704, 2.594, 15.746], [7.792, 7.885, 17.641], [5.825, 4.383, 15.686], [0.981, 6.046, 13.5], [9.664, 3.779, 17.982], [2.168, 6.612, 14.622], [10.432, 1.619, 14.331]]}, "run_times": ["melt and quench of 2 cells with the learned potential PET-MAD, 64 runs (165 atoms): 2,051 to 6,573 s each on 4 vCPUs (AMD EPYC, Intel Xeon).", "r²SCAN relaxation, 127 runs (165 atoms): 98 to 1,062 s each on 16 vCPUs (AMD EPYC, Intel Xeon).", "HSE06 single point, 3 runs (165 atoms): 389 to 684 s each on 16 vCPUs (AMD EPYC)."]}